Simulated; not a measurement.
{"series": "Responses to fields and strains: HfO2 with 1 X on cation sites and 1 H on anion sites, in a cell of 32 formula units, stress-free", "what_changes": "the element X", "about": "These values are gathered from the members' own records, and the series may have further members that aren't given here. A pair of members is compared in the methods that have both. The methods disagree on it if two put it in opposite orders, each by more than any stated margin, and it's otherwise too close to tell if one is within that margin. Signs are counted likewise. A percentage is null where the mean size is within the margin. Agreement between methods doesn't show that they're right.", "quantities": [{"quantity": "the polar phase's mean static permittivity", "methods_and_checks": ["DFT, for one domain at 0 K, from structures that the learned potential PET-MAD proposed. Each functional has its own relaxations. Against measurements, the static permittivity of stress-free cells in r²SCAN+rVV10 had errors of −31 to +145% (8 values) in HfO2 and its alloys and −11 to +27% (6 values) in ZrO2 and its alloys."], "members": [{"member": "Al", "r²SCAN+rVV10": 21.0, "r²SCAN": 21.7, "PBEsol": 22.3, "LDA": 21.1, "HSE06": 20.9}, {"member": "Sc", "r²SCAN+rVV10": 20.8, "r²SCAN": 21.4, "PBEsol": 22.1, "LDA": 20.9, "HSE06": 20.6}, {"member": "Y", "r²SCAN+rVV10": 20.9, "r²SCAN": 21.5, "PBEsol": 22.2, "LDA": 21.0, "HSE06": 20.7}, {"member": "La", "r²SCAN+rVV10": 21.1, "r²SCAN": 21.8, "PBEsol": 22.5, "LDA": 21.3, "HSE06": 21.0}], "agreement": {"margin": 0.2, "all methods": {"on_each_member's_sign": {"agree": 4, "disagree": 0}, "on_each_pair's_order": {"agree": 1, "disagree": 0, "too_close_to_tell": 5}}, "r²SCAN against r²SCAN+rVV10": {"on_each_member's_sign": {"agree": 4, "disagree": 0}, "on_each_pair's_order": {"agree": 1, "disagree": 0, "too_close_to_tell": 5}, "mean_difference": 0.65, "mean_absolute_difference_as_percent_of_the_mean_size": 3.1, "mean_absolute_difference_in_changes_between_members_as_percent_of_their_mean_size": null}, "PBEsol against r²SCAN+rVV10": {"on_each_member's_sign": {"agree": 4, "disagree": 0}, "on_each_pair's_order": {"agree": 1, "disagree": 0, "too_close_to_tell": 5}, "mean_difference": 1.33, "mean_absolute_difference_as_percent_of_the_mean_size": 6.3, "mean_absolute_difference_in_changes_between_members_as_percent_of_their_mean_size": null}, "LDA against r²SCAN+rVV10": {"on_each_member's_sign": {"agree": 4, "disagree": 0}, "on_each_pair's_order": {"agree": 1, "disagree": 0, "too_close_to_tell": 5}, "mean_difference": 0.125, "mean_absolute_difference_as_percent_of_the_mean_size": 0.6, "mean_absolute_difference_in_changes_between_members_as_percent_of_their_mean_size": null}, "HSE06 against r²SCAN+rVV10": {"on_each_member's_sign": {"agree": 4, "disagree": 0}, "on_each_pair's_order": {"agree": 1, "disagree": 0, "too_close_to_tell": 5}, "mean_difference": -0.15, "mean_absolute_difference_as_percent_of_the_mean_size": 0.7, "mean_absolute_difference_in_changes_between_members_as_percent_of_their_mean_size": null}}}, {"quantity": "the polar phase's e33, in C/m²", "methods_and_checks": ["DFT, for one domain at 0 K, from structures that the learned potential PET-MAD proposed. Each functional has its own relaxations. Signs are for an axis along the polarisation, as counted from the fluorite structure. This quantity wasn't checked against measurements in HfO2 or ZrO2."], "members": [{"member": "Al", "r²SCAN+rVV10": -1.54, "r²SCAN": -1.44, "PBEsol": -1.48, "LDA": -1.59, "HSE06": -1.46}, {"member": "Sc", "r²SCAN+rVV10": -1.32, "r²SCAN": -1.2, "PBEsol": -1.27, "LDA": -1.4, "HSE06": -1.22}, {"member": "Y", "r²SCAN+rVV10": -1.37, "r²SCAN": -1.24, "PBEsol": -1.31, "LDA": -1.44, "HSE06": -1.25}, {"member": "La", "r²SCAN+rVV10": -1.42, "r²SCAN": -1.3, "PBEsol": -1.36, "LDA": -1.49, "HSE06": -1.32}], "agreement": {"margin": 0.015, "all methods": {"on_each_member's_sign": {"agree": 4, "disagree": 0}, "on_each_pair's_order": {"agree": 6, "disagree": 0}}, "r²SCAN against r²SCAN+rVV10": {"on_each_member's_sign": {"agree": 4, "disagree": 0}, "on_each_pair's_order": {"agree": 6, "disagree": 0}, "mean_difference": 0.118, "mean_absolute_difference_as_percent_of_the_mean_size": 8.3, "mean_absolute_difference_in_changes_between_members_as_percent_of_their_mean_size": 12.7}, "PBEsol against r²SCAN+rVV10": {"on_each_member's_sign": {"agree": 4, "disagree": 0}, "on_each_pair's_order": {"agree": 6, "disagree": 0}, "mean_difference": 0.0575, "mean_absolute_difference_as_percent_of_the_mean_size": 4.1, "mean_absolute_difference_in_changes_between_members_as_percent_of_their_mean_size": 4.2}, "LDA against r²SCAN+rVV10": {"on_each_member's_sign": {"agree": 4, "disagree": 0}, "on_each_pair's_order": {"agree": 6, "disagree": 0}, "mean_difference": -0.0675, "mean_absolute_difference_as_percent_of_the_mean_size": 4.8, "mean_absolute_difference_in_changes_between_members_as_percent_of_their_mean_size": 12.7}, "HSE06 against r²SCAN+rVV10": {"on_each_member's_sign": {"agree": 4, "disagree": 0}, "on_each_pair's_order": {"agree": 6, "disagree": 0}, "mean_difference": 0.1, "mean_absolute_difference_as_percent_of_the_mean_size": 7.1, "mean_absolute_difference_in_changes_between_members_as_percent_of_their_mean_size": 16.9}}}, {"quantity": "the polar phase's d33 with its plane clamped, in pm/V", "methods_and_checks": ["DFT, for one domain at 0 K, from structures that the learned potential PET-MAD proposed. Each functional has its own relaxations. Signs are for an axis along the polarisation, as counted from the fluorite structure. This quantity wasn't checked against measurements in HfO2 or ZrO2."], "members": [{"member": "Al", "r²SCAN+rVV10": -3.87, "r²SCAN": -3.6, "PBEsol": -3.91, "LDA": -4.07, "HSE06": -3.62}, {"member": "Sc", "r²SCAN+rVV10": -3.26, "r²SCAN": -2.94, "PBEsol": -3.27, "LDA": -3.49, "HSE06": -2.95}, {"member": "Y", "r²SCAN+rVV10": -3.42, "r²SCAN": -3.08, "PBEsol": -3.4, "LDA": -3.63, "HSE06": -3.05}, {"member": "La", "r²SCAN+rVV10": -3.64, "r²SCAN": -3.31, "PBEsol": -3.61, "LDA": -3.83, "HSE06": -3.29}], "agreement": {"margin": 0.05, "all methods": {"on_each_member's_sign": {"agree": 4, "disagree": 0}, "on_each_pair's_order": {"agree": 6, "disagree": 0}}, "r²SCAN against r²SCAN+rVV10": {"on_each_member's_sign": {"agree": 4, "disagree": 0}, "on_each_pair's_order": {"agree": 6, "disagree": 0}, "mean_difference": 0.315, "mean_absolute_difference_as_percent_of_the_mean_size": 8.9, "mean_absolute_difference_in_changes_between_members_as_percent_of_their_mean_size": 10.7}, "PBEsol against r²SCAN+rVV10": {"on_each_member's_sign": {"agree": 4, "disagree": 0}, "on_each_pair's_order": {"agree": 6, "disagree": 0}, "mean_difference": 0.0, "mean_absolute_difference_as_percent_of_the_mean_size": 0.7, "mean_absolute_difference_in_changes_between_members_as_percent_of_their_mean_size": 11.7}, "LDA against r²SCAN+rVV10": {"on_each_member's_sign": {"agree": 4, "disagree": 0}, "on_each_pair's_order": {"agree": 6, "disagree": 0}, "mean_difference": -0.208, "mean_absolute_difference_as_percent_of_the_mean_size": 5.8, "mean_absolute_difference_in_changes_between_members_as_percent_of_their_mean_size": 6.3}, "HSE06 against r²SCAN+rVV10": {"on_each_member's_sign": {"agree": 4, "disagree": 0}, "on_each_pair's_order": {"agree": 6, "disagree": 0}, "mean_difference": 0.32, "mean_absolute_difference_as_percent_of_the_mean_size": 9.0, "mean_absolute_difference_in_changes_between_members_as_percent_of_their_mean_size": 19.5}}}, {"quantity": "the tetragonal phase's mean static permittivity", "methods_and_checks": ["DFT, for one domain at 0 K, from structures that the learned potential PET-MAD proposed. Each functional has its own relaxations. Against measurements, the static permittivity of stress-free cells in r²SCAN+rVV10 had errors of −31 to +145% (8 values) in HfO2 and its alloys and −11 to +27% (6 values) in ZrO2 and its alloys."], "members": [{"member": "Al", "note": "In every method the tetragonal cell has distorted with the cell's own period, and only 39 to 45% of the Hf and Zr that could have eight bonds keep them. That can halve its permittivity.", "r²SCAN+rVV10": 28.3, "r²SCAN": 28.4, "PBEsol": 29.4, "LDA": 28.3, "HSE06": 26.8}, {"member": "Sc", "r²SCAN+rVV10": 76.5, "r²SCAN": 118.5, "PBEsol": 83.1, "LDA": 54.5, "HSE06": 81.5}, {"member": "Y", "note": "In HSE06 the tetragonal cell has distorted with the cell's own period, and only 48% of the Hf and Zr that could have eight bonds keep them. That can halve its permittivity. The other methods are in a less distorted form.", "r²SCAN+rVV10": 89.8, "PBEsol": 97.3, "LDA": 57.0, "HSE06": 35.4}, {"member": "La", "note": "In r²SCAN+rVV10, r²SCAN, PBEsol and HSE06 the tetragonal cell has distorted with the cell's own period, and only 61 to 77% of the Hf and Zr that could have eight bonds keep them. That can halve its permittivity. The other methods are in a less distorted form. In r²SCAN+rVV10 the tetragonal cell would deform if it were wholly free, so its permittivity is only that of a held cell. The other methods weren't tested for that. The tetragonal phase's ions don't respond linearly to fields of ±1 MV/cm in r²SCAN+rVV10, so its linear values may hold only for much smaller ones.", "PBEsol": 80.1, "LDA": 61.2, "HSE06": 65.1}]}, {"quantity": "the monoclinic phase's mean static permittivity", "methods_and_checks": ["DFT, for one domain at 0 K, from structures that the learned potential PET-MAD proposed. Each functional has its own relaxations. Against measurements, the static permittivity of stress-free cells in r²SCAN+rVV10 had errors of −31 to +145% (8 values) in HfO2 and its alloys and −11 to +27% (6 values) in ZrO2 and its alloys."], "members": [{"member": "Al", "r²SCAN+rVV10": 16.9, "r²SCAN": 17.3, "PBEsol": 17.9, "LDA": 17.2, "HSE06": 16.6}, {"member": "Sc", "r²SCAN+rVV10": 17.1, "r²SCAN": 17.4, "PBEsol": 18.0, "LDA": 17.2, "HSE06": 16.8}, {"member": "Y", "r²SCAN+rVV10": 17.1, "r²SCAN": 17.4, "PBEsol": 18.0, "LDA": 17.2, "HSE06": 16.8}, {"member": "La", "r²SCAN+rVV10": 17.6, "r²SCAN": 18.0, "PBEsol": 18.6, "LDA": 17.8, "HSE06": 17.3}], "agreement": {"margin": 0.2, "all methods": {"on_each_member's_sign": {"agree": 4, "disagree": 0}, "on_each_pair's_order": {"agree": 3, "disagree": 0, "too_close_to_tell": 3}}, "r²SCAN against r²SCAN+rVV10": {"on_each_member's_sign": {"agree": 4, "disagree": 0}, "on_each_pair's_order": {"agree": 3, "disagree": 0, "too_close_to_tell": 3}, "mean_difference": 0.35, "mean_absolute_difference_as_percent_of_the_mean_size": 2.0, "mean_absolute_difference_in_changes_between_members_as_percent_of_their_mean_size": 19.0}, "PBEsol against r²SCAN+rVV10": {"on_each_member's_sign": {"agree": 4, "disagree": 0}, "on_each_pair's_order": {"agree": 3, "disagree": 0, "too_close_to_tell": 3}, "mean_difference": 0.95, "mean_absolute_difference_as_percent_of_the_mean_size": 5.5, "mean_absolute_difference_in_changes_between_members_as_percent_of_their_mean_size": 19.0}, "LDA against r²SCAN+rVV10": {"on_each_member's_sign": {"agree": 4, "disagree": 0}, "on_each_pair's_order": {"agree": 3, "disagree": 0, "too_close_to_tell": 3}, "mean_difference": 0.175, "mean_absolute_difference_as_percent_of_the_mean_size": 1.0, "mean_absolute_difference_in_changes_between_members_as_percent_of_their_mean_size": 33.3}, "HSE06 against r²SCAN+rVV10": {"on_each_member's_sign": {"agree": 4, "disagree": 0}, "on_each_pair's_order": {"agree": 3, "disagree": 0, "too_close_to_tell": 3}, "mean_difference": -0.3, "mean_absolute_difference_as_percent_of_the_mean_size": 1.7, "mean_absolute_difference_in_changes_between_members_as_percent_of_their_mean_size": 0.0}}}]}